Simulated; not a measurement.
{"formula": "Ti5Ta2Nb", "space_group": "Fmm2", "property": "magnetic ground state among collinear orders", "method": {"name": "r²SCAN", "program": "our DFT code", "known_error": "On metals with no moment on V to Ni or in an f shell in our tests, it told rightly whether a magnet has a net moment or is an antiferromagnet in 4 of 7, gave moments to 7 of 18 that have no magnetic order, and made weak magnets' moments several times too large. Its competing phases and elements may have used any of our builds. Put on one zero, their energies agreed within 0.13 meV per atom in nine of ten, but about one magnetic run in fifty ended in another state."}, "notes": ["The values leave out spin–orbit coupling."], "structure": {"cell": {"a": 6.732, "b": 8.787, "c": 9.471}, "sites": [["Ti", "4a", 0, 0, 0], ["Ti", "8b", 0.25, 0.25, 0.0481], ["Ti", "8d", 0.248, 0, 0.2556], ["Ta", "8c", 0, 0.2494, 0.7981], ["Nb", "4a", 0, 0, 0.507]], "relaxed_in": "r²SCAN", "starting_structure": "a calculated one from the Alexandria database"}, "values": {"magnetic_order": "none", "kind_of_order_is_decided_in_this_method": true, "net_moment_μB_per_formula_unit": 0.0}, "ground_state": {"method": "r²SCAN", "program": "our DFT code", "energy_above_hull_meV_per_atom": 99}, "repeats": [{"of": "relaxation and ground state", "report": ["VASP relaxed Ti₅Ta₂Nb again in r²SCAN, from our DFT code's structure but with its own starting spins, with VASP's own PAW files and energies of the elements. Our DFT code's values are in brackets.", "It has space group Fmm2, with a = 6.735 Å (6.732 Å), b = 8.777 Å (8.787 Å), c = 9.475 Å (9.471 Å), and no atom shifted by more than 0.004 Å within the cell.", "Formation energy: 0.095 eV per atom (0.096).", "Volume: 17.50 Å³ per atom (17.51).", "Gap: 0.00 eV (0.00)."], "run_times": {"this_calculation": ["VASP, r²SCAN single point, 12 runs (8 atoms): from 4.6 min (36 k-points, spin-polarised, light settings) to 17 min (256 k-points, spin-polarised, light settings) on 4 vCPUs, summing to 2.5 h.", "VASP, r²SCAN single point (8 atoms, 256 k-points, spin-polarised, light settings): 16 min on 16 vCPUs (AMD EPYC).", "The learned potential PET-OMat, finite-difference Hessian to precondition DFT's relaxation, 3 runs (8 atoms): 9 s each on 4 vCPUs, summing to 27 s.", "VASP, r²SCAN relaxation, 3 runs (8 atoms, 2 steps): from 5.4 min (7×7×7 k-mesh) to 36 min (192 k-points, spin-polarised) on 16 vCPUs, summing to 61 min.", "VASP, r²SCAN single point with band energies (8 atoms, 7×7×7 k-mesh, bands at 143 k-points): 9.1 min on 16 vCPUs (AMD EPYC).", "Together these used 33 vCPU-hours."]}}], "notes_on_the_results": {"notes": ["No lower state came from starting with parallel or opposed spins."]}}